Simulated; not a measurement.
{"material": "amorphous Pb₄₆Ga₄₀Te₁₄ oxide", "nominal_atomic_percent": {"Ga": 17.09, "O": 57.26, "Pb": 19.66, "Te": 5.98}, "how_its_cells_were_made": "The learned potential PET-MAD-S 1.6 cooled 6 melts of about 100 atoms (starting temperature 3400 to 3800 K) at 75 to 84 K/ps, with its pressure corrected to DFT's, to 45% of their starting temperature, and then to 300 K in a few ps. VASP, in r²SCAN+rVV10 without spin, then relaxed each glass's atoms and volume at 0 K. Springs kept the hot anions from pairing. So fast a quench leaves more disorder than a real glass has, and the composition may really crystallise or unmix.", "cells": 6, "density": {"method": "The volume that VASP's r²SCAN+rVV10 gave after the learned potential's quench.", "known_error": "It was 4% from the measured density (root mean square) in 45 oxide glasses and dense films.", "g_per_cm3": 6.8}, "thermal_conductivity": {"method": "Calculated by the harmonic theory of Allen and Feldman, in r²SCAN+rVV10 without spin, by our plane-wave PAW DFT code. That relaxed each cell's atoms again at its volume, to 0.003 eV/Å, and found its force constants by perturbation theory, at 500 eV and Γ. They were interpolated to 4×4×4 wavevectors, with the long-ranged forces of the Born charges. A mode's diffusivity sums its couplings to the others by the heat flux, and we gave that sum's delta function a Gaussian's standard deviation of 0.77 to 0.83 meV, which is four spacings of the lower half of the modes. The modes have Bose–Einstein statistics, and the structure is frozen at every temperature. Anharmonicity, the long free paths of sound waves, any electrons' heat and a film's interfaces are left out.", "known_error": "It usually reads low, and it failed its check on films. For about 55 bulk oxide glasses at room temperature, it gave a median 0.8 of the measured value, and 0.65 to 1.1 for eight in ten. About a quarter of those were measured as diffusivities, which we multiplied by our own heat capacities. For 19 oxide and nitride films the median was 0.8 too, but that range was 0.5 to 1.6, and it predicted the changes between one laboratory's films no better than assuming none. In–Zn and In–Ga–Zn oxides read 0.45 to 0.75, and no oxide of Hf or Zr could be checked. Other temperatures are nearly unchecked, and the cold values can be much lower still, as Si₃N₄'s was at 100 K.", "numerical_tests": "In tests on three to fourteen oxide cells each, other k-points, a higher cutoff or HSE06 moved the value at 300 K by under 2%. Twice the atoms moved Al₂O₃'s by 2%, and SiO₂'s by −1 ± 8%. VASP's force constants, with our own sum, agreed within 3% in two cells.", "cautions": ["Some of these results are doubtful; see the notes after them."], "at_300_k_w_per_m_k": 0.389, "its_standard_error_over_the_cells": 0.01, "by_cell_at_300_k_w_per_m_k": {"1": 0.372, "2": 0.395, "3": 0.383, "4": 0.367, "5": 0.451, "6": 0.366}, "thermal_diffusivity_at_300_k_mm2_per_s": 0.197, "by_temperature_w_per_m_k": {"100 K": 0.24, "150 K": 0.3, "200 K": 0.341, "250 K": 0.369, "300 K": 0.389, "400 K": 0.413, "500 K": 0.426, "600 K": 0.434}, "notes_on_the_results": {"cautions": ["In cell 3, some interpolated modes away from Γ are imaginary, and are left out."]}}, "minimum_thermal_conductivity": {"method": "Cahill and Pohl's formula, for comparison, with the speeds of sound from Voigt's averages of VASP's r²SCAN+rVV10 elastic constants. For those a learned potential proposed how the ions follow a strain.", "known_error": "For about 75 oxides and nitrides, the value at 300 K was a median 1.0 times the measured one, and 0.7 to 1.6 for eight in ten. Such cells' Young's moduli average about a fifth under the measured ones, so the speeds are probably a tenth low.", "longitudinal_and_transverse_speeds_km_per_s": [2.8, 1.52], "at_300_k_w_per_m_k": 0.48, "at_high_temperature_w_per_m_k": 0.49}, "thermodynamics": {"method": "Our harmonic sums over the same r²SCAN+rVV10 modes of our DFT code, at constant volume.", "known_error": "They weren't checked against measurements. They leave out anharmonicity, expansion, the glass transition and the configurational entropy.", "heat_capacity_j_per_g_k": {"100 K": 0.158, "150 K": 0.207, "200 K": 0.243, "250 K": 0.27, "300 K": 0.29, "400 K": 0.314, "500 K": 0.328, "600 K": 0.337}, "vibrational_entropy_at_300_k_j_per_k_and_mole_of_atoms": 27.5, "zero_point_energy_mev_per_atom": 56.1}, "vibrations": {"method": "Our sums over the same harmonic r²SCAN+rVV10 modes and Allen–Feldman diffusivities of our DFT code, with the cells pooled. A participation ratio is 1 where all atoms share a mode's energy equally.", "known_error": "They weren't checked against measurements. In four cells of various glasses, VASP's wavenumbers agreed within about 5 cm⁻¹ (root mean square). So small a cell describes the lowest band poorly, and overstates a localised mode's participation ratio.", "columns": ["per cent of the modes", "their mean diffusivity in mm²/s", "per cent of the conductivity at 300 K", "their mean participation ratio at Γ", "per cent of the infrared intensity at Γ, by the Born charges of every cell"], "by_wavenumber_per_cm": {"0 to 50": [8.4, 0.336, 17.6, 0.2, 0.6], "50 to 100": [15.0, 0.214, 20.0, 0.24, 2.4], "100 to 150": [10.4, 0.191, 12.0, 0.34, 3.4], "150 to 200": [9.1, 0.187, 10.0, 0.34, 4.6], "200 to 250": [8.1, 0.189, 8.8, 0.32, 5.7], "250 to 300": [7.3, 0.195, 7.7, 0.3, 8.8], "300 to 350": [6.0, 0.176, 5.4, 0.24, 8.2], "350 to 400": [4.4, 0.182, 3.9, 0.18, 9.3], "400 to 450": [4.5, 0.179, 3.6, 0.16, 9.5], "450 to 500": [4.0, 0.151, 2.5, 0.14, 6.5], "500 to 550": [4.2, 0.146, 2.3, 0.13, 9.7], "550 to 600": [3.7, 0.117, 1.5, 0.1, 7.8], "600 to 650": [4.3, 0.139, 1.9, 0.13, 9.2], "650 to 700": [4.3, 0.143, 1.7, 0.14, 7.0], "700 to 750": [3.7, 0.098, 0.9, 0.09, 4.6], "750 to 800": [2.2, 0.042, 0.2, 0.04, 2.2], "800 to 850": [0.4, 0.015, 0.0, 0.03, 0.4], "850 to 900": [0.1, 0.006, 0.0, 0.01, 0.1]}}, "dielectric_response": {"method": "Perturbation theory in r²SCAN+rVV10 by our DFT code, on a shifted 2×2×2 mesh, with the ions' part from the harmonic modes at Γ. One soft mode can dominate that part in a cell, so these are medians over every cell.", "known_error": "These weren't themselves checked against measurements. In 356 oxide cells both constants were a median 2% above those of a method in VASP, whose static constant erred by about 25% against measured oxides. That one was 1.6 to 1.8 times too high for five of nine films with much La or Zr, and only 0.4 to 0.6 of the four highest measured constants, those of Nb₂O₅, SrTa₂O₆, LaLuO₃ and a bismuth borate.", "electronic_dielectric_constant": 4.31, "static_dielectric_constant": 17.8, "mean_born_charges_e": {"Ga": 2.91, "O": -2.21, "Pb": 2.85, "Te": 3.59}}, "run_times": ["r²SCAN+rVV10 relaxation, perturbation theory with a field and Allen–Feldman sums in our DFT code, 6 runs (96 to 103 atoms): 780 to 1,055 s each on 16 vCPUs (AMD EPYC)."]}